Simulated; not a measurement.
{"formula": "TlPaCl5", "space_group": "C2/c", "property": "band gap", "method": {"name": "HSE06, without phonons or spin–orbit coupling", "program": "dft", "known_error": "We have no test on such magnets, and in our tests on four magnetic dioxides of actinides HSE06 missed the measured gap by 0.3 eV on average."}, "notes": ["Spin–orbit coupling, which is left out, splits a partly filled f shell, and may change this gap markedly.", "Coordinates of k are in the reciprocal axes of the conventional cell.", "The remaining notes are on the crystal's structure and ground state.", "Few compounds of Pa have been made, so a missing competing phase is likelier than usual.", "A partly filled 5f shell has several states in r²SCAN, and a calculation can end in one that is up to 0.1 eV per atom above the lowest, with another gap and another ranking of the magnetic orders.", "r²SCAN puts the filled 5f levels of protactinium too high and the empty ones too low, so the real gap may be much wider than r²SCAN's, as it was by 1.5 to 2 eV in our tests of three dioxides.", "r²SCAN+rVV10 can choose the wrong magnetic order, or give one to a crystal that really has none."], "caution": "The crystal's structure or ground state is in some doubt; see the notes after the results.", "structure": {"cell": {"a": 11.471, "b": 7.34, "c": 11.065, "beta": 114.12}, "sites": [["Tl", "4e", 0, 0.5026, 0.25], ["Pa", "4a", 0, 0, 0], ["Cl", "4e", 0, 0.0391, 0.25], ["Cl", "8f", 0.1167, 0.3141, 1.0368], ["Cl", "8f", 0.2118, 0.1728, 0.6241]], "relaxed_in": "r²SCAN+rVV10", "starting_structure": "a calculated one from the Alexandria database"}, "values": {"band_gap_eV": 3.27, "gap_type": "direct", "valence_top_at": "zone-boundary point k = (1, 0, −0.5)", "conduction_bottom_at": "zone-boundary point k = (1, 0, −0.5)", "least_direct_gap_eV": 3.27, "band_gap_with_spin_orbit_eV": null}, "ground_state": {"method": "r²SCAN+rVV10", "program": "dft", "energy_above_hull_meV_per_atom": 59, "band_gap_eV": 1.13, "band_gap_with_spin_orbit_eV": 0.89, "magnetic_order": "antiferromagnetic", "kind_of_order_is_decided_in_this_method": false}, "notes_on_the_results": {"notes": ["The valence bands are as high at the zone-boundary point k = (1, 0, 0), to within 0.01 eV.", "The conduction bands are as low at the zone-boundary point k = (0.5, 0.5, 0), to within 0.01 eV.", "HSE06 with spin–orbit coupling isn't set up here for magnets. The change that the coupling makes in r²SCAN+rVV10 would leave a gap of 3.03 eV, but what it does to this partly filled shell there needn't hold in HSE06.", "The remaining notes are on the crystal's structure and ground state.", "The crystal's relaxation moved far from the starting structure.", "The ground state's moments on protactinium are the spins alone, without the orbital moments that spin–orbit coupling brings. The real moments on protactinium, and their order, may be quite different, or they may vanish.", "The magnetic order is undecided, since the lowest states are too close to rank with confidence.", "The gap depends on the order: in r²SCAN+rVV10 and on the same k-points, another state, with a net moment of 1.0 μB per formula unit, has a gap that is 0.13 eV narrower."]}, "run_times": {"this_property": ["HSE06 single point with band energies, 2 runs (14 atoms, 18 k-points, spin-polarised): 9.2 min (bands at 6 k-points) and 11 min (bands at 9 k-points) on 16 vCPUs (Intel Xeon).", "PBEsol+U single point, 2 runs (14 atoms, 9 k-points, spin-polarised): 25 to 51 s each on 4 vCPUs (Intel Xeon).", "PBEsol+U search for the lowest filling of the orbitals (14 atoms, 9 k-points, spin-polarised, light settings): 79 s on 4 vCPUs (Intel Xeon).", "Together these used 5.4 vCPU-hours."]}}